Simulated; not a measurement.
{"formula": "Na2CoCl4", "space_group": "Pnma", "property": "refractive index and optical absorption", "method": {"name": "r²SCAN+U by independent particles, moved to HSE06's gap, without excitons, local fields, phonons or spin–orbit coupling", "program": "dft", "known_error": "We have no test on magnets, and in our tests on 54 other crystals with direct gaps over 1.2 eV, it missed the refractive index measured below the gap by 3% on average."}, "notes": ["In a magnet one shift for all transitions is crude, and those within an ion's own shell, which colour many such crystals, are missing.", "The onsets share the error of HSE06's gap. In our tests on 44 magnetic insulators of 3d metals, HSE06 missed the measured gap, mostly an edge of absorption, by 0.7 eV on average, and was usually too wide.", "The remaining notes are on the crystal's structure and ground state.", "In our tests on five chlorides and bromides, the gap in r²SCAN with a U was up to 1.5 eV too narrow.", "r²SCAN+U can choose the wrong magnetic order, or give one to a crystal that really has none."], "caution": "The crystal's structure or ground state is in some doubt; see the notes after the results.", "values": {"refractive_index_at_long_wavelengths": 1.61, "electronic_permittivity": 2.58, "refractive_index_at_589_nm": 1.63, "refractive_index_at_589_nm_by_polarisation": {"along a": 1.62, "along b": 1.62, "along c": 1.64}, "birefringence_at_long_wavelengths": 0.019, "birefringence_at_589_nm": 0.021, "abbe_number": 42, "onset_of_direct_absorption_at_1_per_μm_eV": 4.74, "onset_above_band_gap_eV": 0.03, "onset_of_direct_absorption_at_10_per_μm_eV": 5.01, "direct_absorption_at_589_nm_per_μm": 0, "efficiency_of_an_ideal_solar_cell_0.5_μm_thick_by_direct_absorption_percent": 0.0}, "measured": ["Measured: refractive index 1.58 (at 589 nm, greatest principal value).", "Measured: refractive index 1.55 (at 589 nm, least principal value)."], "structure": {"cell": {"a": 13.681, "b": 8.031, "c": 6.403}, "sites": [["Na", "4a", 0, 0, 0], ["Na", "4c", 0.2308, 0.25, 0.4912], ["Co", "4c", 0.4089, 0.25, 0.9102], ["Cl", "4c", 0.0631, 0.25, 0.7321], ["Cl", "4c", 0.4089, 0.25, 0.2646], ["Cl", "8d", 0.1658, 0.5247, 0.2598]], "relaxed_in": "r²SCAN+U (U = 2.3 eV on Co)", "starting_structure": "a calculated one from the Materials Project"}, "ground_state": {"method": "r²SCAN+U", "program": "dft", "energy_above_hull_meV_per_atom": 6, "magnetic_order": "antiferromagnetic", "kind_of_order_is_decided_in_this_method": false}, "notes_on_the_results": {"notes": ["Every transition is moved up by 1.02 eV, which makes the least direct gap 4.71 eV, as in HSE06. That is also its band gap.", "The transition across r²SCAN+U's least direct gap, at Γ, is forbidden or nearly so: its Kane energy 2|p|²/m is under 0.01 eV. The first transition at that point whose mean Kane energy is 1 eV or more lies 1.93 eV higher.", "Some polarisation reaches 1 per μm at 4.73 eV, and at 4.93 eV all of them do, a spread of 0.20 eV. By axis, it is first reached at 4.74 eV along a, 4.73 eV along b and 4.93 eV along c.", "Up to 12 eV, the mean ε₂, smoothed by 0.1 eV, has peaks of 0.47 at 5.0 eV, 0.79 at 5.8 eV, 0.90 at 7.3 eV and 1.9 at 8.2 eV.", "The remaining notes are on the crystal's structure and ground state.", "The magnetic order is undecided, since the lowest states are too close to rank with confidence.", "The gap depends on the order: in r²SCAN+U and on the same k-points, another state, with a net moment of 3.0 μB per formula unit, has a gap that is 0.11 eV narrower."]}, "run_times": {"this_property": ["HSE06 single point with band energies (28 atoms, 8 k-points, bands at 4 k-points, spin-polarised): 2.3 min on 16 vCPUs (AMD EPYC).", "r²SCAN+U single point with independent-particle optics, 2 runs (28 atoms, 60 k-points, spin-polarised): 3.0 min (1 k-point for the optics, 84 empty bands) and 38 min (148 empty bands, k·p interpolation between the k-points) on 16 vCPUs (AMD EPYC).", "Together these used 12 vCPU-hours."]}}